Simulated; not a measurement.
{"formula": "Ca2Pd5Zn2Sb", "space_group": "P4/mbm", "property": "optical response and colour of a metal", "method": {"name": "r²SCAN", "program": "dft", "known_error": "In our tests on 21 metals, its reflectance near 633 nm missed the measured one by 4 percentage points in the median, but by 19 to 28 in copper, TiN and AuAl₂, and in an earlier test by 38 in VN."}, "notes": ["The spectrum is that of independent particles, without local fields or spin–orbit coupling. The free electrons' damping isn't calculated, but taken as 0.1 eV. The transitions between bands are smeared by 0.1 eV, and their lifetimes, which would smooth peaks and dips, are left out.", "A reflectance is a flat surface's at normal incidence, and the colour is that of its mirror reflection in daylight. They and ε are means over polarisations. The film is free-standing and has that mean ε, and the sunlight is AM1.5G. The sphere is far smaller than the wavelength, and a value for a range is a mean over photon energy.", "The lowest plasmon is taken as the first energy at which ε₁ rises through zero with an ε₂ under 2, or under 5 if that zero is sharp. The strongest peak of energy loss can lie far higher. Over 8 eV ε₁ often grazes zero, so the plasmon can be many eV wide, and another zero could have counted. Its energy hasn't been tested against measurement."], "values": {"unscreened_plasma_energy_of_free_electrons_eV": 3.47, "least_unscreened_plasma_energy_over_polarisations_eV": 2.73, "polarisation_of_plasmon_and_onset": "along c", "lowest_plasmon_eV": 9.58, "interband_onset_eV": null, "reflectance_percent": {"450 nm": 55, "550 nm": 53, "633 nm": 61, "650 nm": 62}, "permittivity_at_633_nm": {"ε1": -7.0, "ε2": 18}, "interband_ε2": {"0.5 eV": 40, "0.75 eV": 38, "1 eV": 34, "1.25 eV": 38, "1.5 eV": 32, "2 eV": 17, "3 eV": 9.4, "5 eV": 6.2}, "plasmonic_quality_−ε1/ε2_at_633_nm": 0.39, "colour_CIELAB": {"L*": 79, "a*": 4, "b*": 1, "C*": 4}, "sunlight_absorbed_by_an_opaque_piece_percent": 40, "daylight_through_a_10_nm_film_percent": 28, "width_of_hyperbolic_range_eV": 0.0, "absorption_of_a_small_sphere_in_water_um2_per_um3": {"400 to 700 nm": 19, "700 to 1350 nm": 4.1}, "mean_interband_ε2_from_800_to_2500_nm": 37}, "structure": {"cell": {"a": 9.782, "c": 3.746}, "sites": [["Ca", "4g", 0.1769, 0.6769, 0], ["Pd", "2c", 0, 0.5, 0.5], ["Pd", "8j", 0.0686, 0.2087, 0.5], ["Zn", "4g", 0.3807, 0.8807, 0], ["Sb", "2a", 0, 0, 0]], "relaxed_in": "r²SCAN", "starting_structure": "a calculated one from the Alexandria database"}, "ground_state": {"method": "r²SCAN", "program": "dft", "energy_above_hull_meV_per_atom": 65, "magnetic_order": "none"}, "notes_on_the_results": {"notes": ["The free electrons' plasma energy is 3.47 eV (2.7 across c and 4.6 along c). The plasmon is given for light polarised along c, where the crystal conducts best. That polarisation's ε₁ first rises through zero at 1.07 eV, but with an ε₂ of 46 that is too damped to count as a plasmon. The lowest zero that is sharp, or has little loss, is the plasmon at 9.58 eV.", "For light polarised along c, the ε₂ of the transitions between bands is already over 1 at 0.3 eV, the lowest energy that is looked at, so no onset is given. A clear window, in which it stays under 1 just above the plasmon, is looked for only where the plasmon lies under 5 eV.", "At 633 nm, by axis, ε is −4.2 + 19i across c and −13 + 16i along c. Depending on the polarisation, it reflects 57% across c and 69% along c, a contrast of 12 points.", "The absorption of a small sphere of it in water has no strong, clear peak between 0.5 and 5 eV, but rises to 73 μm² per μm³ by 5 eV. The sphere's plasmon needs ε₁ near −3.5 and a small ε₂.", "From 0.41 eV to 1.07 eV, ε₁ is negative for one polarisation and positive for another, and that is the widest of several such stretches. But to count as hyperbolic it has to be larger in size than ε₂ in both, and no such range is 0.05 eV wide. Within that stretch it comes nearest at 0.60 eV, where ε is 16 + 34i across c and −37 + 67i along c."]}, "run_times": {"this_property": ["r²SCAN single point with independent-particle optics (20 atoms, 192 k-points, 96-point k-mesh for the optics, 327 bands, k·p interpolation between the k-points): 10 min on 4 vCPUs (Intel Xeon)."]}}